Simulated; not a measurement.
{"formula": "MnC12N4H8Se2Cl2", "space_group": "P-1", "property": "magnetic ground state among collinear orders", "method": {"name": "r²SCAN+rVV10", "program": "dft", "known_error": "On insulators without a U in our tests, it told rightly whether a magnet has a net moment or is an antiferromagnet in 124 of 135, missed measured ordered moments by 0.4 μB on average, and gave an order to 9 of 22 that really have none. Its competing phases and elements may have used one too. Put on one zero, their energies agreed within 0.13 meV per atom in nine of ten, but about one magnetic run in fifty ended in another state."}, "notes": ["The moments are spins alone, and a site's is that within a sphere whose radius is about 0.4 of its atom's shortest bond.", "Without a U, the gap in r²SCAN+rVV10 of a compound with moments on an open d shell can be several times too narrow."], "caution": "Some of these results are doubtful; see the notes after them.", "structure": {"cell": {"a": 3.693, "b": 9.228, "c": 10.59, "alpha": 79.65, "beta": 82.22, "gamma": 82.74}, "sites": [["Mn", "1a", 0, 0, 0], ["C", "2i", 0.0635, 0.5066, 0.6842], ["C", "2i", 0.0593, 0.3545, 0.1363], ["C", "2i", 0.0739, 0.4803, 0.1858], ["C", "2i", 0.0934, 0.7675, 0.7821], ["C", "2i", 0.2078, 0.6217, 0.6015], ["C", "2i", 0.2217, 0.7556, 0.6482], ["N", "2i", 0.1335, 0.8967, 0.8161], ["N", "2i", 0.3535, 0.8744, 0.5759], ["H", "2i", 0.0519, 0.4023, 0.652], ["H", "2i", 0.1672, 0.3452, 0.0377], ["H", "2i", 0.195, 0.5737, 0.1255], ["H", "2i", 0.3136, 0.6145, 0.502], ["Se", "2i", 0.3326, 0.0133, 0.6742], ["Cl", "2i", 0.4911, 0.1687, 0.8959]], "relaxed_in": "r²SCAN+rVV10", "starting_structure": "a measured one from the Crystallography Open Database"}, "values": {"magnetic_order": "antiferromagnetic", "kind_of_order_is_decided_in_this_method": true, "net_moment_μB_per_formula_unit": 0.0, "site_moments_μB": {"Mn": [4.28, -4.28]}, "list_of_orders": [{"order": "the ground state's order (spins opposed in all of the Mn–Mn pairs at 3.69 Å, none at 9.23 Å and none at 10.59 Å)", "energy_meV_per_magnetic_atom": -3.1}, {"order": "spins opposed in all of the Mn–Mn pairs at 3.69 Å, none at 9.23 Å and all at 10.59 Å", "energy_meV_per_magnetic_atom": -3.1}, {"order": "spins opposed in all of the Mn–Mn pairs at 3.69 Å, all at 9.23 Å and none at 10.59 Å", "energy_meV_per_magnetic_atom": -3.1}, {"order": "spins opposed in all of the Mn–Mn pairs at 3.69 Å, all at 9.23 Å and all at 10.59 Å", "energy_meV_per_magnetic_atom": -3.1}, {"order": "parallel spins", "energy_meV_per_magnetic_atom": 0}]}, "ground_state": {"method": "r²SCAN+rVV10", "program": "dft", "energy_above_hull_meV_per_atom": 302}, "notes_on_the_results": {"notes": ["By their coarse meshes of k-points, the list's energies can be several meV off.", "Spins are opposed in all of the Mn–Mn pairs at 3.69 Å. The spins form alternating (100) layers, 3.6 Å apart.", "This is the lowest state found from nine collinear starts. The list's distances and energies, per Mn, are from rougher runs with fewer k-points, on the structure relaxed from parallel spins. With the two compared states relaxed and with the full k-points, this state lies 3.1 meV per Mn below parallel spins. The list leaves out further states, from −2.3 up.", "Holding a net 1 μB per Mn in place of 5 costs 2.1 eV with no atom moved, so that wasn't relaxed. Holding a net 3 μB per Mn in place of 5 costs 1.7 eV with no atom moved, so that wasn't relaxed."]}}